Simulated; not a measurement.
{"material": "amorphous Ti₀.₇Ta₀.₃O₁.₅₆N₀.₃₉ on 4H-SiC", "family": "amorphous insulators on GaN and silicon carbide", "design": {"channel": "4H-SiC", "host": "Ti", "guest": "Ta", "share": 0.3, "nitrogen": 0.2}, "what": "one cell of amorphous Ti₀.₇Ta₀.₃O₁.₅₆N₀.₃₉", "formula": "Ta11Ti26N15O57", "method": "Quenched from the melt with the learned potential PET-MAD, which also gave the vibrations, and relaxed with its cell in r²SCAN (our DFT code). The gap with vibrations is from one snapshot, so its difference from the gap at rest is noisy. A gap is at Γ. It passes over one filled level for every 20 anions, and up to as many empty ones that are spread over fewer than ten atoms. The number of empty levels that are passed over is 0 in r²SCAN, 0 in HSE06, and in dielectric-dependent PBE0 0 at rest and 3 in the snapshot. So those four gaps may not all end on the same level. With no empty level passed over in each, and the same filled ones, the gaps would be 2.62, 3.54, 3.82 and 3.61 eV. Our DFT code is version 0.2.0, and VASP is version 6.6.1, in our patched build r10. PET-MAD gives forces in two ways, as the gradient of its energy and by a quicker direct prediction, which needn't agree with it. This cell was quenched with the gradient, and the glasses in the method's own check against measurements with the direct forces. The optical permittivity is from r²SCAN in VASP.", "check_against_measurements": {"summary": "Barriers for holes were compared with 18 photoemission values from three groups, mostly of simple oxides on GaN. A change of insulator within one group's values was 0.63 eV off, against 1.03 eV for predicting no change, but among the metal oxides alone it was hardly better than predicting no change. Barriers for electrons failed the same check (1.6 eV off, no better than no change), and oxynitrides, the interface's own dipole and the other properties are unchecked.", "properties": {"barrier for holes": {"bar": "missed, with an error in a change of 0.63 eV, where 0.5 was allowed and predicting no change gives 1.03", "least_change_taken_as_resolved": "0.65 eV"}}, "failed": {"barrier for electrons": "an error in a change of 1.63 eV, against a bar of 0.50 and 1.60 for predicting no change"}}, "known_limit": "Against 12 measured cases on GaN and SiC, ten of this method's conduction edges were within about 0.8 eV, as often high as low. MgO's was about 3 eV too low, and that of an oxide of Al and Ti 1.5 eV too high. So a change in the barrier for electrons between insulators was no better than predicting none.", "caveats": ["By our own rule, a cell is partly crystallised if its cations' strongest Bragg peak is over half a perfect crystal's. Glassy ones have 0.15 to 0.4 of it, and some lie between.", "The hybrid's gaps of these glasses can miss those of real films by about 2 eV either way. Silica's is 9.9 eV against a measured 8.9 (Afanas'ev and Stesmans, 2000), and MgO's barriers on GaN are 2.3 eV for holes and 0.1 for electrons, against a measured 1.2 and 2.8 (Supardan and colleagues, 2019)."], "quench_ps": 13.8, "partly_crystallised": false, "density_g_cm3": 4.941, "optical_permittivity_zz": 5.179, "gap_ev": {"r2scan": 2.623, "hse06": 3.538, "dielectric_dependent_pbe0": 3.825, "dielectric_dependent_pbe0_with_vibrations": 3.907}, "cations": {"Ta": {"anions_around": 5.909, "median_bond_angstrom": 2.011}, "Ti": {"anions_around": 5.154, "median_bond_angstrom": 1.927}}, "largest_force_left_ev_angstrom": 0.067, "structure_from_learned_potential": {"lattice_angstrom": [[11.409, 0.0, 0.0], [0.0, 11.409, 0.0], [0.0, 0.0, 11.409]], "sites_fractional": [["Ta", 0.4229, 0.7048, 0.544], ["O", 0.5773, 0.6373, 0.6231], ["O", 0.0225, 0.5181, 0.5638], ["Ti", 0.3446, 0.5983, 0.0506], ["Ti", 0.2101, 0.3261, 0.0356], ["O", 0.2654, 0.0652, 0.0034], ["N", 0.4234, 0.8388, 0.4334], ["Ti", 0.1206, 0.7663, 0.2341], ["O", 0.1825, 0.0103, 0.5398], ["O", 0.7913, 0.7021, 0.0697], ["O", 0.3681, 0.3225, 0.5047], ["O", 0.7956, 0.4185, 0.6447], ["N", 0.4778, 0.048, 0.8804], ["Ti", 0.8738, 0.5686, 0.1803], ["N", 0.9609, 0.484, 0.3013], ["Ti", 0.2538, 0.568, 0.3487], ["O", 0.9614, 0.2323, 0.3842], ["Ti", 0.4997, 0.2818, 0.4278], ["O", 0.5086, 0.2949, 0.9449], ["O", 0.36, 0.4582, 0.7052], ["N", 0.2691, 0.8093, 0.5958], ["O", 0.9937, 0.4118, 0.8055], ["N", 0.9964, 0.8066, 0.5871], ["Ti", 0.709, 0.3404, 0.7548], ["Ti", 0.8036, 0.8229, 0.2022], ["O", 0.83, 0.6407, 0.48], ["Ta", 0.9515, 0.7853, 0.7441], ["O", 0.3012, 0.7261, 0.9634], ["N", 0.7394, 0.8688, 0.3742], ["O", 0.6683, 0.9784, 0.7918], ["N", 0.2836, 0.9198, 0.8379], ["O", 0.362, 0.0618, 0.4195], ["Ti", 0.5855, 0.815, 0.3401], ["Ti", 0.7444, 0.6642, 0.6133], ["Ti", 0.2733, 0.4233, 0.5762], ["Ta", 0.0676, 0.2426, 0.7576], ["Ta", 0.9109, 0.3382, 0.969], ["O", 0.0056, 0.1666, 0.6184], ["O", 0.3414, 0.2642, 0.1127], ["O", 0.5998, 0.1175, 0.0886], ["O", 0.4124, 0.5278, 0.914], ["Ta", 0.8541, 0.8992, 0.4963], ["O", 0.7679, 0.0766, 0.9552], ["O", 0.7229, 0.5539, 0.2322], ["Ti", 0.6328, 0.7066, 0.0361], ["Ta", 0.0512, 0.114, 0.4696], ["O", 0.9063, 0.2071, 0.8203], ["O", 0.8648, 0.2407, 0.0877], ["O", 0.3843, 0.5133, 0.2675], ["Ta", 0.272, 0.8992, 0.0216], ["Ta", 0.5587, 0.5187, 0.2669], ["O", 0.6199, 0.6354, 0.8808], ["Ti", 0.3527, 0.963, 0.5447], ["O", 0.5882, 0.8448, 0.9831], ["N", 0.1149, 0.6878, 0.3973], ["Ti", 0.5077, 0.2581, 0.0957], ["O", 0.281, 0.2823, 0.8917], ["O", 0.0987, 0.7446, 0.8015], ["O", 0.2273, 0.6574, 0.194], ["O", 0.1614, 0.1167, 0.7835], ["Ti", 0.5413, 0.0841, 0.7291], ["Ti", 0.7663, 0.1147, 0.1387], ["O", 0.0713, 0.2783, 0.9535], ["O", 0.633, 0.7848, 0.1938], ["N", 0.7953, 0.045, 0.5288], ["O", 0.7655, 0.8163, 0.6285], ["O", 0.9478, 0.7195, 0.2319], ["Ti", 0.9788, 0.5907, 0.4278], ["Ti", 0.2834, 0.2023, 0.2689], ["N", 0.413, 0.1931, 0.728], ["O", 0.174, 0.2079, 0.3971], ["O", 0.1316, 0.8565, 0.0936], ["O", 0.6844, 0.1856, 0.734], ["O", 0.1411, 0.2937, 0.1931], ["Ti", 0.4132, 0.3275, 0.8113], ["O", 0.5696, 0.3896, 0.1597], ["Ta", 0.5054, 0.5734, 0.7869], ["Ta", 0.6732, 0.0624, 0.4039], ["O", 0.1773, 0.4381, 0.3995], ["Ti", 0.9285, 0.4957, 0.6901], ["N", 0.8588, 0.6384, 0.7381], ["Ti", 0.3716, 0.9511, 0.2983], ["O", 0.1606, 0.3378, 0.6543], ["O", 0.5791, 0.1651, 0.5014], ["N", 0.0008, 0.9589, 0.4161], ["O", 0.5776, 0.4182, 0.3971], ["Ti", 0.6104, 0.9991, 0.952], ["O", 0.9074, 0.9353, 0.7983], ["O", 0.5426, 0.9769, 0.3094], ["Ti", 0.313, 0.0937, 0.852], ["O", 0.5447, 0.6587, 0.3874], ["O", 0.7647, 0.3788, 0.8958], ["O", 0.3828, 0.8832, 0.1418], ["N", 0.326, 0.5812, 0.4983], ["O", 0.4809, 0.9678, 0.6341], ["O", 0.5681, 0.4183, 0.7494], ["N", 0.7336, 0.1576, 0.2924], ["Ta", 0.1297, 0.8454, 0.4869], ["O", 0.4498, 0.2288, 0.2882], ["O", 0.4033, 0.6976, 0.7285], ["Ti", 0.0582, 0.3416, 0.3233], ["O", 0.2109, 0.8719, 0.3264], ["O", 0.2684, 0.0624, 0.2211], ["N", 0.8258, 0.9631, 0.1521], ["Ti", 0.2594, 0.7809, 0.7751], ["O", 0.2324, 0.4794, 0.0435], ["O", 0.5041, 0.6195, 0.108], ["Ti", 0.8069, 0.0657, 0.8066], ["O", 0.9233, 0.4794, 0.0551]]}, "structure_after_r2scan": {"lattice_angstrom": [[11.363, 0.054, 0.117], [0.054, 11.417, -0.121], [0.117, -0.121, 11.29]], "sites_fractional": [["Ta", 0.4239, 0.7029, 0.5426], ["O", 0.5785, 0.6377, 0.6223], ["O", 0.0206, 0.5141, 0.5627], ["Ti", 0.3449, 0.6002, 0.0525], ["Ti", 0.2071, 0.3288, 0.0356], ["O", 0.2587, 0.0674, 0.006], ["N", 0.422, 0.837, 0.4329], ["Ti", 0.1212, 0.7686, 0.2366], ["O", 0.1767, 0.011, 0.5398], ["O", 0.796, 0.7073, 0.0652], ["O", 0.3771, 0.3179, 0.4927], ["O", 0.801, 0.4118, 0.6482], ["N", 0.4757, 0.0457, 0.8815], ["Ti", 0.8767, 0.5706, 0.1799], ["N", 0.9616, 0.4855, 0.3026], ["Ti", 0.2513, 0.5668, 0.347], ["O", 0.9542, 0.2263, 0.3765], ["Ti", 0.5129, 0.2747, 0.4178], ["O", 0.5061, 0.2893, 0.9362], ["O", 0.3651, 0.4538, 0.6983], ["N", 0.2708, 0.8115, 0.5989], ["O", 0.9961, 0.4141, 0.8076], ["N", 0.9964, 0.8099, 0.5919], ["Ti", 0.7119, 0.3367, 0.7584], ["Ti", 0.8045, 0.8259, 0.2014], ["O", 0.8277, 0.6475, 0.4798], ["Ta", 0.9507, 0.7875, 0.7504], ["O", 0.302, 0.7284, 0.9689], ["N", 0.7403, 0.8676, 0.378], ["O", 0.6712, 0.9787, 0.7936], ["N", 0.2829, 0.9185, 0.8407], ["O", 0.3634, 0.0611, 0.4262], ["Ti", 0.5864, 0.8139, 0.3433], ["Ti", 0.744, 0.6729, 0.6172], ["Ti", 0.2784, 0.4189, 0.5677], ["Ta", 0.0731, 0.245, 0.758], ["Ta", 0.908, 0.3373, 0.9712], ["O", 0.0048, 0.1742, 0.6181], ["O", 0.3383, 0.2673, 0.1119], ["O", 0.5948, 0.117, 0.0898], ["O", 0.4111, 0.5255, 0.9134], ["Ta", 0.8586, 0.8989, 0.4962], ["O", 0.7649, 0.0834, 0.959], ["O", 0.7232, 0.5555, 0.2255], ["Ti", 0.6364, 0.7055, 0.0335], ["Ta", 0.0406, 0.1123, 0.4663], ["O", 0.9057, 0.2112, 0.8229], ["O", 0.8613, 0.2466, 0.0952], ["O", 0.3845, 0.5119, 0.2614], ["Ta", 0.2725, 0.9026, 0.0255], ["Ta", 0.5576, 0.5173, 0.2618], ["O", 0.6192, 0.6311, 0.8779], ["Ti", 0.351, 0.9667, 0.5526], ["O", 0.5916, 0.8432, 0.9818], ["N", 0.1152, 0.6875, 0.3989], ["Ti", 0.5042, 0.2576, 0.0906], ["O", 0.2781, 0.2824, 0.8874], ["O", 0.0962, 0.7423, 0.8066], ["O", 0.2291, 0.6587, 0.1937], ["O", 0.1622, 0.1142, 0.778], ["Ti", 0.5434, 0.0789, 0.7268], ["Ti", 0.7597, 0.122, 0.1432], ["O", 0.0694, 0.2761, 0.9537], ["O", 0.6364, 0.7838, 0.1952], ["N", 0.8121, 0.0523, 0.5183], ["O", 0.7655, 0.8252, 0.6325], ["O", 0.9475, 0.7217, 0.2323], ["Ti", 0.9781, 0.5924, 0.4314], ["Ti", 0.2815, 0.2061, 0.2708], ["N", 0.4098, 0.1839, 0.7228], ["O", 0.1662, 0.2077, 0.4009], ["O", 0.1313, 0.8613, 0.0993], ["O", 0.6864, 0.1821, 0.7335], ["O", 0.1359, 0.2929, 0.1933], ["Ti", 0.4125, 0.3228, 0.8034], ["O", 0.5705, 0.3883, 0.1507], ["Ta", 0.5045, 0.5691, 0.7837], ["Ta", 0.6766, 0.0608, 0.4033], ["O", 0.1802, 0.4345, 0.3977], ["Ti", 0.9277, 0.4957, 0.694], ["N", 0.8567, 0.6421, 0.7395], ["Ti", 0.3726, 0.9506, 0.3027], ["O", 0.1675, 0.3366, 0.6536], ["O", 0.5784, 0.1554, 0.5068], ["N", 0.0057, 0.9485, 0.4088], ["O", 0.5813, 0.4159, 0.3898], ["Ti", 0.6087, 0.9983, 0.9529], ["O", 0.9092, 0.9396, 0.8062], ["O", 0.5467, 0.9747, 0.3142], ["Ti", 0.3104, 0.0927, 0.8531], ["O", 0.5427, 0.657, 0.386], ["O", 0.7611, 0.3806, 0.9022], ["O", 0.3876, 0.89, 0.1412], ["N", 0.3269, 0.5795, 0.4959], ["O", 0.4862, 0.9592, 0.6336], ["O", 0.5703, 0.4136, 0.7454], ["N", 0.711, 0.1726, 0.2957], ["Ta", 0.1312, 0.8452, 0.4906], ["O", 0.45, 0.2233, 0.2815], ["O", 0.3981, 0.6914, 0.7287], ["Ti", 0.0531, 0.3404, 0.3255], ["O", 0.2182, 0.869, 0.3283], ["O", 0.2678, 0.0647, 0.227], ["N", 0.818, 0.9709, 0.1581], ["Ti", 0.2572, 0.7804, 0.7738], ["O", 0.2299, 0.4805, 0.0442], ["O", 0.5055, 0.6214, 0.1065], ["Ti", 0.8085, 0.0702, 0.8103], ["O", 0.9293, 0.4821, 0.0533]]}, "run_times": ["r²SCAN and HSE06 on the channel's crystal in our DFT code (8 atoms): 8 s on 16 vCPUs (Intel Xeon).", "melt and quench of the insulator on the channel with PET-MAD, 10 runs (277 atoms): 812 to 1,460 s each on 16 vCPUs (AMD EPYC, Intel Xeon).", "r²SCAN relaxation of the stack in our DFT code, 10 runs (373 atoms): 227 to 1,441 s each on 16 vCPUs (AMD EPYC, Intel Xeon).", "melt, quench and vibrations of the glass with PET-MAD, on its energy's gradient, 6 runs (109 atoms): 3,675 to 4,419 s each on 4 vCPUs (AMD EPYC).", "r²SCAN relaxation of the glass in our DFT code, 6 runs (109 atoms): 153 to 516 s each on 16 vCPUs (AMD EPYC, Intel Xeon).", "levels of the glass in our DFT code, once with HSE06 and twice with dielectric-dependent PBE0, 6 runs (109 atoms): 297 to 868 s each on 16 vCPUs (AMD EPYC, Intel Xeon)."]}